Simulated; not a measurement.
{"formula": "CeZnAsN", "space_group": "R-3m", "property": "orbital make-up of the electronic states", "method": {"name": "r²SCAN, with Löwdin's projections of the states", "program": "our DFT code", "known_error": "In our tests on 61 crystals, our DFT code and VASP agreed within 0.05 eV on a centre and 1 point on a share nine times in ten, but another choice of orbitals often changes a share by 10 to 60% of itself, and typically moves a centre by 0.1 eV, or by 0.3 for an early metal's d and 0.7 for a metal's p."}, "notes": ["Our DFT code projects the states on free atoms' orbitals, made orthogonal by Löwdin's method, and our own script averages over energy, so counts and shares are approximate.", "A shell's centre is the mean energy of the middle 80% of its filled states, over all its element's atoms, and its marks are the means around their 10% and 90% points. Its count includes its share of the bonds, so a formally empty shell has one too.", "What a shell has below the lowest energy that is counted, as in the 2s bands of N, O and F, is left out, so its count can be short.", "In our tests against measurement (in arXiv:1505.05245 and arXiv:2007.11150), r²SCAN put the d states of Zn and Cd 1.6 to 3.2 eV too high.", "Energies are from the valence-band top, and states are counted down to −12 eV, or −17 for Zn 3d and As 4s. A shell may have gaps between its marks, so its centre is a mean and needn't be a level. Weight in a distant band can pull a mark far out, and the centre too.", "The shares of the highest filled and the lowest empty state are means over any states that are degenerate with them. Those within 0.3 eV can differ, since a flatter band nearby can outweigh that state.", "The rest of the states lies in shells that aren't named, such as most elements' outer s, or in no orbital, as between the atoms. Most metals' empty p shells aren't projected on, so their neighbours' counts and shares take in part of that weight.", "The d shell of Ce is wide enough to take in part of the neighbours' states, so its weight in the filled states can be too high.", "These states are calculated without spin–orbit coupling, which would split Ce 4f."], "caution": "The crystal's structure or ground state is in some doubt; see the notes after the results.", "values": {"filled_shells": {"Ce 5d": {"electrons_per_atom": 1.8, "centre_eV": -2.99, "lower_mark_eV": -6.9, "upper_mark_eV": -1.7}, "Ce 4f": {"electrons_per_atom": 1.0, "centre_eV": -1.57, "lower_mark_eV": -2.9, "upper_mark_eV": -0.6}, "Zn 3d": {"electrons_per_atom": 10.0, "centre_eV": -7.25, "lower_mark_eV": -7.5, "upper_mark_eV": -6.9}, "As 4s": {"electrons_per_atom": 1.7, "centre_eV": -10.87, "lower_mark_eV": -11.9, "upper_mark_eV": -6.1}, "As 4p": {"electrons_per_atom": 4.4, "centre_eV": -2.62, "lower_mark_eV": -5.7, "upper_mark_eV": -0.8}, "N 2p": {"electrons_per_atom": 3.7, "centre_eV": -2.44, "lower_mark_eV": -3.3, "upper_mark_eV": -1.3}}, "shares_within_0.3_eV_of_the_valence_band_top_percent": {"As 4p": 56, "Ce 4f": 32, "Ce 5d": 4, "Zn 3d": 3, "N 2p": 2, "the rest": 2}, "shares_within_0.3_eV_of_the_conduction_band_bottom_percent": {"Ce 4f": 95, "Ce 5d": 3, "the rest": 1}, "shares_of_the_highest_filled_state_percent": {"As 4p": 49, "Ce 4f": 44, "Zn 3d": 3, "Ce 5d": 2, "N 2p": 2, "the rest": 1}, "shares_of_the_lowest_empty_state_percent": {"Ce 4f": 84, "Ce 5d": 6, "As 4s": 1, "the rest": 8}}, "structure": {"cell": {"a": 4.004, "c": 31.461}, "sites": [["Ce", "6c", 0, 0, 0.1227], ["Zn", "6c", 0, 0, 0.3045], ["As", "6c", 0, 0, 0.3878], ["N", "6c", 0, 0, 0.1939]], "relaxed_in": "r²SCAN", "starting_structure": "a calculated one, made by putting other elements into a structure from the Materials Project or the Crystallography Open Database and relaxing it with the learned potential PET-OMat"}, "ground_state": {"method": "r²SCAN", "program": "our DFT code", "energy_above_hull_meV_per_atom": 0, "magnetic_order": "none"}, "notes_on_the_results": {"notes": ["The remaining notes are on the crystal's structure and ground state.", "In r²SCAN, a gap as narrow as this crystal's is often half the real one, or less."]}, "run_times": {"this_property": ["Our DFT code, r²SCAN single point with density of states (8 atoms, 9×9×9 k-mesh, 16×16×16 k-mesh for the density of states): 40 s on 16 vCPUs (Intel Xeon)."]}}